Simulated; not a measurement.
{"series": "Nb adatoms on metals' fcc (110) faces", "what_changes": "the substrate's metal", "about": "These values are gathered from the members' own records, and the series may have further members that aren't given here. A pair of members is compared in the methods that have both. The methods disagree on it if two put it in opposite orders, each by more than any stated margin, and it's otherwise too close to tell if one is within that margin. Signs are counted likewise. A percentage is null where the mean size is within the margin. Agreement between methods doesn't show that they're right.", "quantities": [{"quantity": "barrier for hopping, in any other direction, in eV", "methods_and_checks": ["Plane-wave PAW in the DFT code. Sites and paths were searched on a learned potential that was corrected to each member's first method, and were converged in every semilocal one, while any hybrid's values are single points. A barrier for hopping is the highest saddle on the lowest route that was found from the adatom's lowest site to a copy of it, less that site's energy. On flat faces, mostly of metals, r²SCAN+rVV10's barriers have a median error of 26% against 87 measurements, which misses our mark of 20%."], "members": [{"member": "Al(110)", "note": "Its own record lists a doubt, and the adatom is only metastable on the surface. A rearranged structure has an adsorption energy of -6.70 eV in r²SCAN+rVV10.", "r²SCAN+rVV10": 2.206, "PBEsol": 2.295, "RPBE": 1.936}, {"member": "Cu(110)", "note": "Its own record lists a doubt, and the adatom is only metastable on the surface. A rearranged structure has an adsorption energy of -4.86 eV in r²SCAN+rVV10.", "r²SCAN+rVV10": 1.74, "PBEsol": 2.064, "RPBE": 1.651}, {"member": "Rh(110)", "note": "Its own record lists a doubt, and the adatom is only metastable on the surface. A rearranged structure has an adsorption energy of -8.88 eV in PBEsol.", "PBEsol": 1.865, "r²SCAN+rVV10": 1.778, "RPBE": 1.634}, {"member": "Ag(110)", "note": "Its own record lists a doubt, and the adatom is only metastable on the surface. A rearranged structure has an adsorption energy of -3.90 eV in r²SCAN+rVV10.", "r²SCAN+rVV10": 1.43, "PBEsol": 1.702, "RPBE": 1.328}, {"member": "Ir(110)", "note": "Its own record lists a doubt.", "PBEsol": 1.955, "r²SCAN+rVV10": 1.94, "RPBE": 1.698}], "agreement": {"margin": 0.02, "all methods": {"on_each_member's_sign": {"agree": 5, "disagree": 0}, "on_each_pair's_order": {"agree": 8, "disagree": 2}}, "PBEsol against r²SCAN+rVV10": {"on_each_member's_sign": {"agree": 5, "disagree": 0}, "on_each_pair's_order": {"agree": 8, "disagree": 2}, "mean_difference": 0.157, "mean_absolute_difference_as_percent_of_the_mean_size": 8.7, "mean_absolute_difference_in_changes_between_members_as_percent_of_their_mean_size": 45.8}, "RPBE against r²SCAN+rVV10": {"on_each_member's_sign": {"agree": 5, "disagree": 0}, "on_each_pair's_order": {"agree": 9, "disagree": 0, "too_close_to_tell": 1}, "mean_difference": -0.169, "mean_absolute_difference_as_percent_of_the_mean_size": 9.3, "mean_absolute_difference_in_changes_between_members_as_percent_of_their_mean_size": 28.7}}}, {"quantity": "barrier for exchange with a surface atom, in eV", "methods_and_checks": ["Plane-wave PAW in the DFT code. Sites and paths were searched on a learned potential that was corrected to each member's first method, and were converged in every semilocal one, while any hybrid's values are single points. In an exchange the adatom takes a surface atom's place, and that atom becomes the adatom. On flat faces, mostly of metals, r²SCAN+rVV10's barriers have a median error of 26% against 87 measurements, which misses our mark of 20%."], "members": [{"member": "Al(110)", "note": "Its own record lists a doubt, and the adatom is only metastable on the surface. A rearranged structure has an adsorption energy of -6.70 eV in r²SCAN+rVV10.", "r²SCAN+rVV10": 0.087, "PBEsol": 0.059, "RPBE": 0.079}, {"member": "Cu(110)", "note": "Its own record lists a doubt, and the adatom is only metastable on the surface. A rearranged structure has an adsorption energy of -4.86 eV in r²SCAN+rVV10.", "r²SCAN+rVV10": 0.163, "PBEsol": 0.128, "RPBE": 0.109}, {"member": "Rh(110)", "note": "Its own record lists a doubt, and the adatom is only metastable on the surface. A rearranged structure has an adsorption energy of -8.88 eV in PBEsol.", "PBEsol": 0.375, "r²SCAN+rVV10": 0.271, "RPBE": 0.277}, {"member": "Ag(110)", "note": "Its own record lists a doubt, and the adatom is only metastable on the surface. A rearranged structure has an adsorption energy of -3.90 eV in r²SCAN+rVV10.", "r²SCAN+rVV10": 0.175, "PBEsol": 0.171, "RPBE": 0.108}, {"member": "Ir(110)", "note": "Its own record lists a doubt.", "PBEsol": 0.925, "r²SCAN+rVV10": 0.895, "RPBE": 0.817}], "agreement": {"margin": 0.02, "all methods": {"on_each_member's_sign": {"agree": 5, "disagree": 0}, "on_each_pair's_order": {"agree": 9, "disagree": 0, "too_close_to_tell": 1}}, "PBEsol against r²SCAN+rVV10": {"on_each_member's_sign": {"agree": 5, "disagree": 0}, "on_each_pair's_order": {"agree": 9, "disagree": 0, "too_close_to_tell": 1}, "mean_difference": 0.0134, "mean_absolute_difference_as_percent_of_the_mean_size": 12.6, "mean_absolute_difference_in_changes_between_members_as_percent_of_their_mean_size": 19.5}, "RPBE against r²SCAN+rVV10": {"on_each_member's_sign": {"agree": 5, "disagree": 0}, "on_each_pair's_order": {"agree": 9, "disagree": 0, "too_close_to_tell": 1}, "mean_difference": -0.0402, "mean_absolute_difference_as_percent_of_the_mean_size": 13.4, "mean_absolute_difference_in_changes_between_members_as_percent_of_their_mean_size": 13.2}}}, {"quantity": "adsorption energy, in eV", "methods_and_checks": ["Plane-wave PAW in the DFT code. Sites and paths were searched on a learned potential that was corrected to each member's first method, and were converged in every semilocal one, while any hybrid's values are single points. An adsorption energy is from the clean slab and the free atom, and is negative where the atom binds. Against 26 measured adsorption energies of metal atoms, nearly all on metals, r²SCAN+rVV10's median error is 26% (0.53 eV; always guessing the measured median gives 15%), and it binds too strongly in 21. That misses our mark of 10%."], "members": [{"member": "Al(110)", "note": "Its own record lists a doubt, and the adatom is only metastable on the surface. A rearranged structure has an adsorption energy of -6.70 eV in r²SCAN+rVV10.", "r²SCAN+rVV10": -5.26, "PBEsol": -6.217, "RPBE": -5.157}, {"member": "Cu(110)", "note": "Its own record lists a doubt, and the adatom is only metastable on the surface. A rearranged structure has an adsorption energy of -4.86 eV in r²SCAN+rVV10.", "r²SCAN+rVV10": -4.273, "PBEsol": -5.06, "RPBE": -3.786}, {"member": "Rh(110)", "note": "Its own record lists a doubt, and the adatom is only metastable on the surface. A rearranged structure has an adsorption energy of -8.88 eV in PBEsol.", "PBEsol": -8.324, "r²SCAN+rVV10": -7.359, "RPBE": -6.902}, {"member": "Ag(110)", "note": "Its own record lists a doubt, and the adatom is only metastable on the surface. A rearranged structure has an adsorption energy of -3.90 eV in r²SCAN+rVV10.", "r²SCAN+rVV10": -3.336, "PBEsol": -4.007, "RPBE": -2.86}, {"member": "Ir(110)", "note": "Its own record lists a doubt.", "PBEsol": -8.805, "r²SCAN+rVV10": -8.037, "RPBE": -7.396}], "agreement": {"margin": 0.02, "all methods": {"on_each_member's_sign": {"agree": 5, "disagree": 0}, "on_each_pair's_order": {"agree": 10, "disagree": 0}}, "PBEsol against r²SCAN+rVV10": {"on_each_member's_sign": {"agree": 5, "disagree": 0}, "on_each_pair's_order": {"agree": 10, "disagree": 0}, "mean_difference": -0.83, "mean_absolute_difference_as_percent_of_the_mean_size": 14.7, "mean_absolute_difference_in_changes_between_members_as_percent_of_their_mean_size": 6.2}, "RPBE against r²SCAN+rVV10": {"on_each_member's_sign": {"agree": 5, "disagree": 0}, "on_each_pair's_order": {"agree": 10, "disagree": 0}, "mean_difference": 0.433, "mean_absolute_difference_as_percent_of_the_mean_size": 7.7, "mean_absolute_difference_in_changes_between_members_as_percent_of_their_mean_size": 8.9}}}, {"quantity": "barrier for hopping, in the easiest direction, in eV", "methods_and_checks": ["Plane-wave PAW in the DFT code. Sites and paths were searched on a learned potential that was corrected to each member's first method, and were converged in every semilocal one, while any hybrid's values are single points. A barrier for hopping is the highest saddle on the lowest route that was found from the adatom's lowest site to a copy of it, less that site's energy. On flat faces, mostly of metals, r²SCAN+rVV10's barriers have a median error of 26% against 87 measurements, which misses our mark of 20%."], "members": [{"member": "Cu(110)", "note": "Its own record lists a doubt, and the adatom is only metastable on the surface. A rearranged structure has an adsorption energy of -4.86 eV in r²SCAN+rVV10.", "r²SCAN+rVV10": 0.166, "PBEsol": 0.128, "RPBE": 0.147}, {"member": "Rh(110)", "note": "Its own record lists a doubt, and the adatom is only metastable on the surface. A rearranged structure has an adsorption energy of -8.88 eV in PBEsol.", "PBEsol": 0.303, "r²SCAN+rVV10": 0.256, "RPBE": 0.259}, {"member": "Ag(110)", "note": "Its own record lists a doubt, and the adatom is only metastable on the surface. A rearranged structure has an adsorption energy of -3.90 eV in r²SCAN+rVV10.", "r²SCAN+rVV10": 0.24, "PBEsol": 0.262, "RPBE": 0.218}, {"member": "Ir(110)", "note": "Its own record lists a doubt.", "PBEsol": 0.741, "r²SCAN+rVV10": 0.765, "RPBE": 0.684}], "agreement": {"margin": 0.02, "all methods": {"on_each_member's_sign": {"agree": 4, "disagree": 0}, "on_each_pair's_order": {"agree": 5, "disagree": 0, "too_close_to_tell": 1}}, "PBEsol against r²SCAN+rVV10": {"on_each_member's_sign": {"agree": 4, "disagree": 0}, "on_each_pair's_order": {"agree": 5, "disagree": 0, "too_close_to_tell": 1}, "mean_difference": 0.00175, "mean_absolute_difference_as_percent_of_the_mean_size": 9.2, "mean_absolute_difference_in_changes_between_members_as_percent_of_their_mean_size": 16.6}, "RPBE against r²SCAN+rVV10": {"on_each_member's_sign": {"agree": 4, "disagree": 0}, "on_each_pair's_order": {"agree": 5, "disagree": 0, "too_close_to_tell": 1}, "mean_difference": -0.0297, "mean_absolute_difference_as_percent_of_the_mean_size": 8.8, "mean_absolute_difference_in_changes_between_members_as_percent_of_their_mean_size": 14.1}}}]}